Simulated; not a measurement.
{"material": "SrHf₀.₅Ti₀.₅O₃/SrZrO₃ on KTaO₃(001)", "family": "junctions of perovskite oxides", "design": {"substrate": "KTaO3", "face": "001", "first": "SrHf0.5Ti0.5O3", "second": "SrZrO3"}, "junction": "SrHf₀.₅Ti₀.₅O₃/SrZrO₃ on KTaO₃(001)", "structure": "perovskite", "substrate": "KTaO₃", "face": "(001)", "method": {"program": "dft", "version": "0.2.0 for most permittivities and relaxations of superlattices", "settings": "PAW at 520 eV. Each layer is relaxed in r²SCAN as a strained bulk crystal. Its band edges are those of a dielectric-dependent hybrid, which is PBE0 with its share of exact exchange set once to the inverse of the layer's electronic permittivity in r²SCAN. r²SCAN adds the shifts from a finer k-mesh and from spin–orbit coupling. The potentials at the atoms of an r²SCAN superlattice line up the two layers, whose middles are held while the interfaces relax, and the barriers are the mean of its two interfaces'."}, "check_against_measurements": {"summary": "The barrier for holes was compared with five measured junctions (Schafranek et al., 2011; Treske et al., 2015; Baniecki et al., 2017; Kim et al., 2019; Hoffmann et al., 2026), which are too few for a verdict. Two of the five are photoemission values that their authors think 0.3 and 0.4 eV too small, and two more junctions were left out since laboratories disagree. Its mean error was 0.58 eV in a value, more than the measured values' mean size of 0.34 eV, and 0.43 eV in a change between two junctions, which beats predicting no change (0.73 eV) only through one of the five. Two barriers calculated as 1.1 eV were measured as 0.16 and 0.30 eV, and one calculated as −0.54 eV as 0.15 eV. HSE06, which hadn't been chosen beforehand, did better on the same five, with 0.37 eV in a value and 0.16 eV in a change. The barrier for electrons did worse than predicting no change, with a mean error of 1.2 eV on six junctions, whose values were derived from valence offsets and gaps, or from tunnelling fits that their authors call underestimates (Kim et al., 2017 and 2019; Cho et al., 2021). Alloys and the gaps are unchecked.", "properties": {"barrier for holes": {"bar": "missed, with too few cases, an error in a change of 0.43 eV, against a bar of 0.35 and 0.73 for predicting no change, and an error in a value of 0.58 eV, against a bar of 0.17", "least_change_taken_as_resolved": "0.75 eV"}}, "failed": {"barrier for electrons": "an error in a change of 0.83 eV, against a bar of 0.13 and 0.27 for predicting no change"}}, "warnings": "An alloy is one small ordered cell, the interfaces are undoped, and the atoms don't vibrate. Whether a layer could be grown, or would relax its strain, separate or take another structure, is untested. Each bulk layer keeps a centre of inversion, so a ferroelectric is calculated unpolarised. The superlattice's free planes can polarise. In five junctions with a titanate, barring their moves in the plane changed the r²SCAN line-up by up to 0.05 eV. Relaxed in the DFT code's r²SCAN, eleven alloys' lattice constants lay from 0.1% below to 0.8% above the interpolated ones, so an alloy's strains can be out by that much. Two B cations in equal amounts are in rock-salt order, whose gap may be far from a random alloy's. The layers share an AO plane at one interface and a BO₂ plane at the other, and the barriers are the mean of the two. Those planes leave no charge even where the cations' valences differ, so any electron gas is left out.", "definitions": "The barrier for electrons is the second layer's conduction edge less the first's, and that for holes is the first's valence edge less the second's. Of the four methods, the last is the result, and the only one that the check against measurements speaks of. The substrate only sets the lattice in the plane. Strain is positive under tension, against a lattice that in an alloy is interpolated linearly between calculated ones.", "barriers_from_the_first_layer_into_the_second_eV": {"r²SCAN": {"electrons": 0.929, "holes": 0.131}, "HSE06": {"electrons": 0.783, "holes": 0.19}, "dielectric-dependent hybrid": {"electrons": 0.876, "holes": 0.31}, "that hybrid with spin–orbit coupling": {"electrons": 0.878, "holes": 0.284}}, "calculated_alignment": "straddling (type I)", "layers": [{"material": "SrHf₀.₅Ti₀.₅O₃", "is_an_ordered_model_of_an_alloy": true, "strains_along_the_cell_vectors_in_the_plane_percent": [-0.16, -0.16], "principal_strains_in_the_plane_percent": [-0.16, -0.16], "strain_along_the_growth_percent": 0.1, "mean_bonds_A": {"Hf–O": 2.068, "Ti–O": 1.964}, "mean_B_O_B_angles_degrees": {"in the plane": 164.5, "across the plane": 163.4}, "electronic_permittivity_r2scan": 4.75, "share_of_exact_exchange": 0.211, "orbitals_of_the_edges_r2scan": {"valence": {"O 2p": 0.992}, "conduction": {"O 2p": 0.02, "Hf 5d": 0.236, "Ti 3d": 0.743}}, "gap_eV": {"r²SCAN": 3.234, "HSE06": 4.374, "dielectric-dependent hybrid": 4.757, "that hybrid with spin–orbit coupling": 4.735}, "structure_before_relaxing_A": {"symbols": ["O", "O", "O", "O", "O", "O", "O", "O", "O", "O", "O", "O", "Hf", "Ti", "Ti", "Hf", "Sr", "Sr", "Sr", "Sr"], "cell": [[5.643, 0.0, 0.0], [0.0, 5.643, 0.0], [0.0, 0.0, 8.000646]], "positions": [[1.269675, 1.551825, -0.20002], [4.091175, 1.269675, 0.20002], [1.551825, 4.373325, -0.20002], [4.373325, 4.091175, 0.20002], [0.282145, 0.0, 2.000162], [2.539355, 2.8215, 2.000162], [1.269675, 1.551825, 4.200343], [4.091175, 1.269675, 3.800304], [1.551825, 4.373325, 4.200343], [4.373325, 4.091175, 3.800304], [-0.282145, 0.0, 6.000485], [3.103645, 2.8215, 6.000485], [0.0, 0.0, 0.0], [2.8215, 2.8215, 0.0], [0.0, 0.0, 4.000323], [2.8215, 2.8215, 4.000323], [2.8215, 0.0, 2.000162], [0.0, 2.8215, 2.000162], [2.8215, 0.0, 6.000485], [0.0, 2.8215, 6.000485]]}, "structure_after_relaxing_A": {"symbols": ["O", "O", "O", "O", "O", "O", "O", "O", "O", "O", "O", "O", "Hf", "Ti", "Ti", "Hf", "Sr", "Sr", "Sr", "Sr"], "cell": [[5.643, 0.0, 0.0], [0.0, 5.643, 0.0], [-0.010603, 0.0, 8.001119]], "positions": [[1.321494, 1.565, 7.787144], [4.075254, 1.327721, 0.213992], [1.557143, 4.315279, 7.787127], [4.310903, 4.078, 0.213975], [0.286569, 0.032356, 2.052132], [2.52963, 2.853856, 1.948428], [1.248453, 1.493779, 4.214551], [4.148296, 1.2565, 3.786584], [1.484102, 4.3865, 4.214534], [4.383944, 4.149221, 3.786568], [5.345828, -0.032356, 5.948987], [3.102768, 2.789144, 6.052691], [0.0, -0.0, -0.0], [2.8215, 2.8215, -0.0], [-0.005301, 0.0, 4.000559], [2.816199, 2.8215, 4.000559], [2.836129, -0.077243, 1.998053], [-0.019931, 2.744257, 2.002506], [2.796268, 0.077243, 6.003065], [0.009328, 2.898743, 5.998613]]}}, {"material": "SrZrO₃", "is_an_ordered_model_of_an_alloy": false, "strains_along_the_cell_vectors_in_the_plane_percent": [-2.91, -2.91], "principal_strains_in_the_plane_percent": [-2.91, -2.91], "strain_along_the_growth_percent": 2.93, "mean_bonds_A": {"Zr–O": 2.08}, "mean_B_O_B_angles_degrees": {"in the plane": 150.8, "across the plane": 175.5}, "electronic_permittivity_r2scan": 4.27, "share_of_exact_exchange": 0.234, "orbitals_of_the_edges_r2scan": {"valence": {"O 2p": 0.988, "Zr 4p": 0.011}, "conduction": {"O 2p": 0.037, "Zr 4d": 0.96}}, "gap_eV": {"r²SCAN": 4.294, "HSE06": 5.346, "dielectric-dependent hybrid": 5.942, "that hybrid with spin–orbit coupling": 5.897}, "structure_before_relaxing_A": {"symbols": ["O", "O", "O", "O", "O", "O", "O", "O", "O", "O", "O", "O", "Zr", "Zr", "Zr", "Zr", "Sr", "Sr", "Sr", "Sr"], "cell": [[5.643, 0.0, 0.0], [0.0, 5.643, 0.0], [0.0, 0.0, 8.366834]], "positions": [[1.269675, 1.551825, -0.209156], [4.091175, 1.269675, 0.209156], [1.551825, 4.373325, -0.209156], [4.373325, 4.091175, 0.209156], [0.28217, 0.0, 2.091708], [2.53933, 2.8215, 2.091708], [1.551825, 1.269675, 4.392573], [4.373325, 1.551825, 3.974261], [1.269675, 4.091175, 4.392573], [4.091175, 4.373325, 3.974261], [-0.28217, 0.0, 6.275125], [3.10367, 2.8215, 6.275125], [0.0, 0.0, 0.0], [2.8215, 2.8215, 0.0], [0.0, 0.0, 4.183417], [2.8215, 2.8215, 4.183417], [2.8215, 0.0, 2.091708], [0.0, 2.8215, 2.091708], [2.8215, 0.0, 6.275125], [0.0, 2.8215, 6.275125]]}, "structure_after_relaxing_A": {"symbols": ["O", "O", "O", "O", "O", "O", "O", "O", "O", "O", "O", "O", "Zr", "Zr", "Zr", "Zr", "Sr", "Sr", "Sr", "Sr"], "cell": [[5.643, 0.0, 0.0], [0.0, 5.643, 0.0], [0.0, -0.013541, 8.460577]], "positions": [[1.044748, 1.763244, 8.408936], [3.866248, 1.044715, 0.051641], [1.776752, 4.584744, 8.408936], [4.598252, 3.866215, 0.051641], [0.083104, -0.003385, 2.115144], [2.738396, 2.818115, 2.115144], [1.776752, 1.037945, 4.28193], [4.598252, 1.770014, 4.178648], [1.044748, 3.859445, 4.28193], [3.866248, 4.591514, 4.178648], [5.559896, -0.010156, 6.345433], [2.904604, 2.811344, 6.345433], [-0.0, -0.0, -0.0], [2.8215, 2.8215, 0.0], [0.0, -0.00677, 4.230289], [2.8215, 2.81473, 4.230289], [2.802171, -0.003385, 2.115144], [0.019329, 2.818115, 2.115144], [2.840829, -0.010156, 6.345433], [-0.019329, 2.811344, 6.345433]]}}], "superlattice": {"thicknesses_A": {"SrHf₀.₅Ti₀.₅O₃": 22.0, "SrZrO₃": 27.5}, "atoms_held": [1, 3, 6, 8, 11, 14, 17, 20, 23, 26, 29, 31, 34, 36, 39, 42, 45, 48, 51, 53, 56, 59, 63, 66, 70, 73, 76, 79, 82, 85, 89, 92, 95, 98, 102, 105, 108, 111, 115, 118], "structure_before_relaxing_A": {"symbols": ["O", "O", "O", "O", "O", "O", "O", "O", "O", "O", "O", "O", "O", "O", "O", "O", "O", "O", "O", "O", "O", "O", "O", "O", "O", "O", "O", "O", "O", "O", "O", "O", "O", "Hf", "Hf", "Hf", "Ti", "Ti", "Ti", "Ti", "Ti", "Hf", "Hf", "Hf", "Sr", "Sr", "Sr", "Sr", "Sr", "Sr", "Sr", "Sr", "Sr", "Sr", "Sr", "O", "O", "O", "O", "O", "O", "O", "O", "O", "O", "O", "O", "O", "O", "O", "O", "O", "O", "O", "O", "O", "O", "O", "O", "O", "O", "O", "O", "O", "O", "O", "O", "O", "O", "O", "O", "O", "O", "O", "Zr", "Zr", "Zr", "Zr", "Zr", "Zr", "Zr", "Zr", "Zr", "Zr", "Zr", "Zr", "Zr", "Sr", "Sr", "Sr", "Sr", "Sr", "Sr", "Sr", "Sr", "Sr", "Sr", "Sr", "Sr", "Sr"], "cell": [[5.643, 0.0, 0.0], [0.0, 5.643, 0.0], [-0.029158, -0.044008, 49.499952]], "positions": [[1.302939, 1.520992, 49.285978], [1.321494, 1.565, 7.787144], [1.310891, 1.565, 15.788263], [4.064651, 1.327721, 8.215111], [4.054048, 1.327721, 16.21623], [1.538588, 4.271271, 49.285961], [1.557143, 4.315279, 7.787127], [1.54654, 4.315279, 15.788246], [4.3003, 4.078, 8.215094], [4.289697, 4.078, 16.216213], [0.286569, 0.032356, 2.052132], [0.275966, 0.032356, 10.053251], [0.265363, 0.032356, 18.05437], [2.52963, 2.853856, 1.948428], [2.519027, 2.853856, 9.949547], [2.508424, 2.853856, 17.950666], [1.248453, 1.493779, 4.214551], [1.23785, 1.493779, 12.21567], [1.227247, 1.493779, 20.216789], [4.148296, 1.2565, 3.786584], [4.137693, 1.2565, 11.787703], [4.12709, 1.2565, 19.788822], [1.484102, 4.3865, 4.214534], [1.473499, 4.3865, 12.215653], [1.462896, 4.3865, 20.216772], [4.383944, 4.149221, 3.786568], [4.373341, 4.149221, 11.787687], [4.362738, 4.149221, 19.788806], [5.345828, 5.610644, 5.948987], [5.335225, 5.610644, 13.950106], [3.102768, 2.789144, 6.052691], [3.092165, 2.789144, 14.05381], [3.081562, 2.789144, 22.054929], [-0.0, -0.0, 0.0], [5.632397, -0.0, 8.001119], [5.621794, -0.0, 16.002238], [2.810897, 2.8215, 8.001119], [2.800294, 2.8215, 16.002238], [5.637699, -0.0, 4.000559], [5.627096, -0.0, 12.001678], [5.616493, -0.0, 20.002797], [2.816199, 2.8215, 4.000559], [2.805596, 2.8215, 12.001678], [2.794993, 2.8215, 20.002797], [2.836129, 5.565757, 1.998053], [2.825526, 5.565757, 9.999172], [2.814923, 5.565757, 18.000291], [5.623069, 2.744257, 2.002506], [5.612466, 2.744257, 10.003625], [5.601863, 2.744257, 18.004744], [2.796268, 0.077243, 6.003065], [2.785665, 0.077243, 14.004184], [0.009328, 2.898743, 5.998613], [-0.001275, 2.898743, 13.999732], [-0.011878, 2.898743, 22.000851], [1.01559, 1.7734, 24.06658], [1.01559, 1.759859, 32.527157], [1.01559, 1.746318, 40.987734], [3.83709, 1.04133, 24.169862], [3.83709, 1.027789, 32.630439], [3.83709, 1.014248, 41.091016], [3.866248, 1.044715, 0.051641], [1.747594, 4.5949, 24.06658], [1.747594, 4.581359, 32.527157], [1.747594, 4.567818, 40.987734], [4.569094, 3.86283, 24.169862], [4.569094, 3.849289, 32.630439], [4.569094, 3.835748, 41.091016], [4.598252, 3.866215, 0.051641], [0.053946, -0.00677, 26.233365], [0.053946, -0.020311, 34.693942], [0.053946, -0.033852, 43.154519], [2.709238, 2.81473, 26.233365], [2.709238, 2.801189, 34.693942], [2.709238, 2.787648, 43.154519], [1.747594, 1.03456, 28.400151], [1.747594, 1.021019, 36.860728], [1.747594, 1.007478, 45.321305], [4.569094, 1.766629, 28.296869], [4.569094, 1.753088, 36.757446], [4.569094, 1.739547, 45.218023], [1.01559, 3.85606, 28.400151], [1.01559, 3.842519, 36.860728], [1.01559, 3.828978, 45.321305], [3.83709, 4.588129, 28.296869], [3.83709, 4.574588, 36.757446], [3.83709, 4.561047, 45.218023], [5.530738, -0.0, 22.003077], [5.530738, -0.013541, 30.463654], [5.530738, -0.027082, 38.924231], [5.530738, -0.040623, 47.384808], [2.875446, 2.807959, 30.463654], [2.875446, 2.794418, 38.924231], [2.875446, 2.780877, 47.384808], [5.613842, -0.003385, 24.118221], [5.613842, -0.016926, 32.578798], [5.613842, -0.030467, 41.039375], [2.792342, 2.818115, 24.118221], [2.792342, 2.804574, 32.578798], [2.792342, 2.791033, 41.039375], [2.8215, 2.8215, -0.0], [5.613842, -0.010155, 28.34851], [5.613842, -0.023696, 36.809087], [5.613842, -0.037237, 45.269664], [2.792342, 2.811345, 28.34851], [2.792342, 2.797804, 36.809087], [2.792342, 2.784263, 45.269664], [2.773013, -0.00677, 26.233365], [2.773013, -0.020311, 34.693942], [2.773013, -0.033852, 43.154519], [-0.009829, 2.81473, 26.233365], [-0.009829, 2.801189, 34.693942], [-0.009829, 2.787648, 43.154519], [2.811671, -0.0, 22.003077], [2.811671, -0.013541, 30.463654], [2.811671, -0.027082, 38.924231], [2.811671, -0.040623, 47.384808], [5.594513, 2.807959, 30.463654], [5.594513, 2.794418, 38.924231], [5.594513, 2.780877, 47.384808]]}, "structure_after_relaxing_A": {"symbols": ["O", "O", "O", "O", "O", "O", "O", "O", "O", "O", "O", "O", "O", "O", "O", "O", "O", "O", "O", "O", "O", "O", "O", "O", "O", "O", "O", "O", "O", "O", "O", "O", "O", "Hf", "Hf", "Hf", "Ti", "Ti", "Ti", "Ti", "Ti", "Hf", "Hf", "Hf", "Sr", "Sr", "Sr", "Sr", "Sr", "Sr", "Sr", "Sr", "Sr", "Sr", "Sr", "O", "O", "O", "O", "O", "O", "O", "O", "O", "O", "O", "O", "O", "O", "O", "O", "O", "O", "O", "O", "O", "O", "O", "O", "O", "O", "O", "O", "O", "O", "O", "O", "O", "O", "O", "O", "O", "O", "O", "Zr", "Zr", "Zr", "Zr", "Zr", "Zr", "Zr", "Zr", "Zr", "Zr", "Zr", "Zr", "Zr", "Sr", "Sr", "Sr", "Sr", "Sr", "Sr", "Sr", "Sr", "Sr", "Sr", "Sr", "Sr", "Sr"], "cell": [[5.643, 0.0, 0.0], [0.0, 5.643, 0.0], [-0.029158, -0.044008, 49.499952]], "positions": [[1.035858, 1.700869, 49.282702], [1.321494, 1.565, 7.787144], [1.305893, 1.569482, 15.791265], [4.064651, 1.327721, 8.215111], [4.048789, 1.324462, 16.215245], [1.725352, 4.540271, 49.283504], [1.557143, 4.315279, 7.787127], [1.550326, 4.320512, 15.791143], [4.3003, 4.078, 8.215094], [4.29264, 4.074302, 16.215265], [0.253843, 0.036488, 2.040547], [0.275966, 0.032356, 10.053251], [0.255115, 0.030655, 18.06005], [2.549929, 2.868125, 1.996152], [2.519027, 2.853856, 9.949547], [2.512173, 2.852885, 17.947391], [1.268753, 1.474323, 4.219356], [1.23785, 1.493779, 12.21567], [1.227298, 1.489972, 20.209578], [4.165476, 1.268474, 3.812354], [4.137693, 1.2565, 11.787703], [4.132201, 1.263883, 19.806876], [1.474405, 4.373203, 4.225793], [1.473499, 4.3865, 12.215653], [1.452715, 4.381517, 20.209336], [4.378683, 4.157768, 3.813747], [4.373341, 4.149221, 11.787687], [4.349629, 4.162072, 19.809978], [5.347684, 5.613612, 5.954133], [5.335225, 5.610644, 13.950106], [3.10732, 2.78905, 6.070836], [3.092165, 2.789144, 14.05381], [3.050368, 2.776573, 22.043984], [0.014937, -0.008458, -0.050276], [5.632397, 0.0, 8.001119], [5.620596, 0.00066, 16.006782], [2.810897, 2.8215, 8.001119], [2.800009, 2.822261, 15.999463], [5.636782, -0.003217, 4.002346], [5.627096, 0.0, 12.001678], [5.615968, 0.003993, 20.022832], [2.823491, 2.820988, 4.030501], [2.805596, 2.8215, 12.001678], [2.786668, 2.823333, 19.996957], [2.824617, 5.559576, 2.045415], [2.825526, 5.565757, 9.999172], [2.81182, 5.569512, 18.001854], [5.642022, 2.725438, 2.044835], [5.612466, 2.744257, 10.003625], [5.597809, 2.747665, 18.0088], [2.799588, 0.073174, 6.016012], [2.785665, 0.077243, 14.004184], [0.011242, 2.894592, 6.008335], [-0.001275, 2.898743, 13.999732], [-0.030056, 2.917952, 21.990926], [1.034954, 1.754431, 23.965264], [1.01559, 1.759859, 32.527157], [1.014978, 1.749961, 40.96824], [3.836132, 1.047373, 24.267727], [3.83709, 1.027789, 32.630439], [3.841833, 1.021882, 41.090573], [3.917901, 1.081195, 0.10001], [1.716011, 4.572586, 23.964285], [1.747594, 4.581359, 32.527157], [1.748424, 4.571577, 40.968871], [4.559646, 3.876064, 24.271234], [4.569094, 3.849289, 32.630439], [4.564664, 3.843471, 41.091354], [4.567579, 3.908733, 0.093977], [0.140335, 0.012436, 26.227682], [0.053946, -0.020311, 34.693942], [0.092548, -0.03799, 43.139371], [2.618406, 2.82699, 26.238919], [2.709238, 2.801189, 34.693942], [2.671884, 2.781714, 43.133542], [1.749057, 1.028962, 28.43557], [1.747594, 1.021019, 36.860728], [1.733301, 1.02982, 45.333757], [4.555917, 1.752251, 28.266513], [4.569094, 1.753088, 36.757446], [4.570429, 1.746283, 45.148307], [1.011666, 3.851298, 28.431993], [1.01559, 3.842519, 36.860728], [1.030409, 3.850432, 45.331086], [3.847906, 4.572898, 28.263019], [3.83709, 4.574588, 36.757446], [3.837221, 4.569627, 45.146023], [5.363776, -0.04064, 21.990151], [5.508574, -0.006601, 30.461704], [5.530738, -0.027082, 38.924231], [5.43314, -0.057298, 47.357832], [2.895929, 2.816951, 30.464003], [2.875446, 2.794418, 38.924231], [2.978511, 2.76994, 47.333621], [5.595567, 0.009348, 24.108048], [5.613842, -0.016926, 32.578798], [5.616025, -0.026381, 41.032361], [2.801081, 2.827848, 24.134672], [2.792342, 2.804574, 32.578798], [2.790406, 2.795117, 41.028523], [2.811811, 2.81666, -0.078086], [5.618105, -0.015455, 28.34329], [5.613842, -0.023696, 36.809087], [5.608892, -0.027258, 45.248948], [2.784629, 2.805128, 28.351194], [2.792342, 2.797804, 36.809087], [2.798692, 2.795142, 45.235065], [2.75546, -0.024262, 26.238313], [2.773013, -0.020311, 34.693942], [2.762318, -0.016814, 43.133951], [-0.000309, 2.798458, 26.238394], [-0.009829, 2.801189, 34.693942], [0.000621, 2.803665, 43.134181], [2.784327, 0.084891, 21.991152], [2.819852, -0.025821, 30.464817], [2.811671, -0.027082, 38.924231], [2.828293, -0.016956, 47.341979], [5.585779, 2.796348, 30.464668], [5.594513, 2.794418, 38.924231], [5.583122, 2.802932, 47.342266]]}}, "run_times": ["r²SCAN relaxation of a strained layer in the DFT code, 4 runs (20 atoms): 29 to 83 s each on 16 vCPUs (AMD EPYC, Intel Xeon).", "r²SCAN bands and permittivity of a strained layer in the DFT code, 2 runs (20 atoms): 65 to 112 s each on 16 vCPUs (AMD EPYC, Intel Xeon).", "r²SCAN, HSE06, dielectric-dependent hybrid and spin–orbit levels of a strained layer in the DFT code, 2 runs (20 atoms): 118 to 202 s each on 16 vCPUs (AMD EPYC, Intel Xeon).", "r²SCAN relaxation of the superlattice (120 atoms): 265 s on 16 vCPUs (Intel Xeon)."]}